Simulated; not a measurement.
{"material": "amorphous SiO₂/largely crystalline HfO₂ with an oxide layer of Ac, at 10.9×10¹⁴ cations/cm²", "family": "thinner and thicker dipole layers between amorphous silica and largely crystalline hafnia", "design": {"dopant": "Ac", "codopant": null, "share": 50, "cations": 12}, "added_cations_1e14_per_cm2": {"Ac": 10.88}, "method": "Learned potentials made this structure. NEP89 quenched the two films, and PET-MAD relaxed them, and then, with every mass set to 25 u, melted the middle of the stack at 5000 K, held it at 3200 K for 4.5 ps, cooled it to 1400 K in 9 ps and then to 100 K, and relaxed it. r²SCAN at 500 eV (PAW, Γ point, dipole correction) then relaxed it for up to 12 steps, towards 0.12 eV/Å. Atoms tagged 0 stayed where the potentials put them, and those tagged 2 moved as one body. The undoped stacks' and crystalline oxides' values were calculated beforehand in the DFT code, with the same PAW files. A threshold shift is the vacuum step of a blank, which is the same stack with a layer of HfO₂, less this stack's. The blank's layer has as many cations as this one. What HSE06 adds to the blank is taken from a blank with eight. No cell was tested for whether bonds still join the silica to the hafnia.", "check_against_measurements": "At this dose the method failed its check. With La, Al and Y, mean shifts from the blank were 0.37 V off, where predicting no shift gives 0.29, though the three came out in the measured order. From the stack with no layer, which wasn't the check's zero, they were 0.20 V off. The measured values were interpolated or scaled from other doses, and the other elements and quantities are unchecked at this one. No measured shift was compared for Ac.", "limits": "There is no silicon channel, gate metal or fixed charge, and the layer was put at the interface by hand. The potentials have no explicit long-range electrostatics. PET-MAD's energies favour large dipoles more than r²SCAN's do, so it probably exaggerates differences between layers. The slab's free faces can set its gap. The melt's height is fixed by an assumed volume for each oxide, which the added thickness mostly repeats.", "note": "This is one small glass. Its step scatters from glass to glass by 0.6 to 1.2 V, depending on the layer, so only the mean of many is a prediction. A state's shares are as the DFT code divides it among the atoms, and another division would give other shares.", "zero_of_the_shifts": "The blank only adds HfO₂ to HfO₂, which should shift nothing, yet its vacuum step lies 0.41 ± 0.05 V from that of the stack with no layer, for an unknown cause. So the zero of these shifts is unsure by about that much, and those from the blank were mostly more negative than the measured ones.", "threshold_shift_of_all_cells_V": {"mean": -0.761, "standard_error": 0.081, "cells": 127, "mean_from_the_stack_with_no_layer": -0.349}, "r2SCAN": {"vacuum_step_hafnia_less_silica_eV": -0.211, "slab_gap_eV": 3.846, "highest_filled_state_shares": {"Si": 0.03, "O": 0.95, "Hf": 0.0, "Ac": 0.02}, "lowest_empty_state_shares": {"Si": 0.0, "O": 0.49, "Hf": 0.46, "Ac": 0.04}, "threshold_shift_V": -0.529, "largest_force_left_eV_per_angstrom": 0.062, "dopants": {"Ac": {"effective_coordination_number": 5.98, "oxygen_bond_angstrom": 2.546, "share_of_its_oxygens_on_Si": 0.49, "share_of_its_oxygens_on_Hf": 0.6}}, "Si_O_Si_bridges": 36, "oxygens_on_one_Si": 24, "O_O_bonds": 0}, "structure_from_the_learned_potentials": {"cell_angstrom": [10.5, 10.5, 33.0], "elements": "Si O O Si Si Si Si O O Si Si O Si O O O O O O Si O O Si O O O O Si O Si O Si O O O O O O Si O O O Si O Si O Si Si O Si O Si Si O O Si O O O O O O O Si O Si O O O O O O O O O O Hf O O O O O O Hf Hf O Hf Hf Hf Hf O Hf O O Hf Hf Hf O O O O O O Hf Hf O O O O O O O Hf O O Hf O O O O O Hf O Hf O O O O O O O Hf O Hf O Hf Hf O O O Hf O Hf Hf Ac O O O Ac O O Ac Ac Ac O Ac O Ac Ac O O O O O Ac Ac Ac O O O O Ac O O", "tags": "111001111100101010001101100110101000101010111000011100101001101101110101111211211211111112111211211121221121112122111221211122121221121121112211111111111111111111111111111111", "positions_angstrom": [[1.612, 4.538, 13.265], [3.675, 4.122, 11.029], [4.707, 6.626, 11.81], [3.596, 3.694, 6.845], [5.059, 10.08, 8.665], [8.076, 1.971, 12.051], [3.091, 6.683, 11.773], [3.248, 1.341, 15.756], [4.631, 6.598, 16.445], [4.252, 7.862, 15.534], [6.963, 6.134, 8.433], [6.933, 4.547, 8.723], [9.393, 9.968, 11.174], [4.485, 0.013, 5.455], [10.29, 9.4, 15.578], [4.47, 0.942, 7.969], [2.53, 8.137, 12.162], [0.477, 1.61, 8.112], [4.698, 9.013, 7.517], [1.615, 8.083, 7.304], [2.743, 5.696, 13.087], [10.315, 5.793, 9.584], [4.222, 6.594, 6.798], [0.764, 4.46, 11.862], [7.971, 3.296, 11.051], [10.227, 4.294, 7.454], [6.672, 10.283, 8.832], [5.804, 7.051, 12.952], [9.118, 0.822, 19.467], [5.058, 1.201, 6.452], [8.175, 0.528, 11.356], [3.952, 9.093, 6.054], [10.362, 0.083, 10.016], [4.401, 7.62, 5.517], [2.312, 8.982, 6.095], [0.42, 6.954, 7.232], [4.766, 9.257, 16.226], [8.428, 6.353, 7.73], [4.032, 3.097, 9.846], [5.656, 6.439, 7.541], [0.602, 5.146, 14.376], [4.059, 3.789, 8.393], [8.728, 8.807, 15.53], [3.153, 1.801, 10.101], [7.121, 3.218, 9.605], [4.502, 2.638, 6.001], [7.608, 0.792, 7.933], [0.862, 3.185, 7.929], [8.03, 2.126, 8.804], [7.974, 7.358, 11.141], [6.255, 1.157, 16.971], [1.066, 5.04, 10.316], [9.959, 5.845, 7.971], [2.048, 3.235, 6.829], [8.852, 8.591, 10.575], [10.395, 0.1, 8.366], [7.058, 6.839, 9.897], [1.39, 3.783, 9.356], [3.802, 5.15, 6.197], [4.358, 9.69, 10.039], [6.797, 2.048, 13.009], [8.996, 0.065, 7.504], [10.255, 9.781, 12.522], [0.183, 0.492, 19.358], [0.916, 9.347, 8.105], [2.684, 1.605, 14.279], [5.664, 2.723, 10.143], [6.906, 7.974, 12.24], [6.688, 1.162, 6.617], [2.191, 6.201, 10.518], [2.917, 7.122, 7.713], [9.37, 2.203, 13.015], [5.903, 4.951, 20.643], [6.058, 3.954, 17.658], [0.955, 8.402, 22.914], [6.63, 0.481, 27.545], [4.7, 2.621, 16.98], [3.788, 1.149, 13.165], [8.56, 6.258, 25.905], [2.927, 9.496, 21.545], [6.512, 1.716, 22.465], [9.824, 4.217, 25.164], [1.11, 3.889, 22.881], [7.927, 5.826, 20.104], [9.86, 0.732, 14.441], [0.843, 3.749, 19.346], [1.133, 10.147, 21.89], [5.587, 5.912, 22.658], [0.07, 2.574, 24.132], [5.158, 6.058, 26.415], [6.595, 6.805, 18.85], [5.478, 2.408, 24.516], [3.045, 3.717, 17.737], [3.471, 9.649, 26.373], [8.208, 8.403, 22.02], [10.2, 6.186, 24.665], [7.497, 7.836, 25.199], [5.397, 3.873, 22.978], [7.08, 9.843, 21.07], [4.129, 8.586, 18.784], [6.543, 5.059, 27.389], [7.798, 8.7, 16.83], [0.263, 7.759, 25.669], [5.39, 10.1, 26.355], [2.774, 7.483, 22.263], [3.488, 8.203, 24.07], [7.304, 2.924, 25.455], [8.83, 7.856, 20.192], [6.098, 6.306, 24.596], [4.732, 7.443, 21.57], [1.882, 2.721, 25.29], [1.173, 0.847, 23.444], [2.635, 0.793, 25.117], [5.956, 8.128, 26.525], [9.394, 5.935, 18.512], [0.225, 7.206, 19.618], [3.466, 5.61, 22.818], [6.276, 0.513, 24.738], [4.516, 4.345, 25.392], [9.437, 2.43, 22.366], [3.404, 6.789, 26.917], [2.788, 4.357, 24.259], [9.135, 7.708, 23.77], [8.083, 1.159, 21.356], [8.439, 9.515, 25.816], [9.783, 1.049, 25.26], [5.218, 2.91, 15.104], [8.795, 2.645, 27.494], [1.296, 7.033, 17.899], [1.731, 5.884, 24.882], [4.351, 1.535, 25.941], [10.38, 3.867, 21.096], [7.481, 6.44, 21.998], [8.073, 1.174, 26.375], [3.869, 1.375, 23.53], [10.113, 9.558, 24.577], [8.197, 4.3, 26.59], [9.407, 10.106, 22.405], [8.52, 3.815, 20.189], [6.774, 8.601, 23.475], [2.354, 7.917, 25.672], [1.349, 9.848, 25.421], [5.562, 3.039, 21.09], [2.452, 2.396, 19.162], [4.983, 3.686, 12.877], [1.346, 0.757, 14.055], [10.048, 5.788, 21.109], [0.574, 9.427, 19.707], [4.113, 6.279, 19.102], [2.355, 3.211, 13.843], [2.66, 8.059, 15.3], [7.092, 6.134, 16.62], [2.499, 9.641, 17.38], [5.823, 0.387, 14.662], [6.408, 5.687, 13.612], [8.081, 2.581, 17.793], [0.986, 1.051, 18.087], [5.071, 9.977, 22.59], [0.747, 7.867, 13.825], [5.105, 7.942, 14.114], [1.999, 6.831, 20.516], [8.779, 4.517, 16.104], [8.902, 6.353, 11.972], [9.464, 1.794, 15.934], [6.218, 9.586, 18.558], [2.549, 10.474, 11.172], [0.573, 4.912, 17.082], [8.897, 7.305, 14.904], [3.682, 2.874, 20.623], [6.679, 1.78, 19.916], [0.99, 1.307, 20.567], [8.761, 4.711, 13.643], [3.801, 1.152, 18.329], [8.139, 9.985, 14.517]]}, "structure_after_r2SCAN": {"cell_angstrom": [10.5, 10.5, 33.0], "elements": "Si O O Si Si Si Si O O Si Si O Si O O O O O O Si O O Si O O O O Si O Si O Si O O O O O O Si O O O Si O Si O Si Si O Si O Si Si O O Si O O O O O O O Si O Si O O O O O O O O O O Hf O O O O O O Hf Hf O Hf Hf Hf Hf O Hf O O Hf Hf Hf O O O O O O Hf Hf O O O O O O O Hf O O Hf O O O O O Hf O Hf O O O O O O O Hf O Hf O Hf Hf O O O Hf O Hf Hf Ac O O O Ac O O Ac Ac Ac O Ac O Ac Ac O O O O O Ac Ac Ac O O O O Ac O O", "tags": "111001111100101010001101100110101000101010111000011100101001101101110101111211211211111112111211211121221121112122111221211122121221121121112211111111111111111111111111111111", "positions_angstrom": [[1.392, 4.667, 13.276], [3.68, 4.1, 10.992], [4.521, 6.753, 11.855], [3.596, 3.694, 6.845], [5.059, 10.08, 8.665], [7.933, 2.108, 12.057], [2.904, 6.789, 11.773], [2.95, 1.55, 15.785], [4.288, 6.844, 16.342], [3.952, 8.148, 15.469], [6.963, 6.134, 8.433], [6.933, 4.547, 8.723], [9.231, 10.096, 11.16], [4.485, 0.013, 5.455], [10.087, 9.697, 15.704], [4.47, 0.942, 7.969], [2.241, 8.203, 12.1], [0.477, 1.61, 8.112], [4.698, 9.013, 7.517], [1.615, 8.083, 7.304], [2.547, 5.801, 13.082], [10.28, 5.798, 9.577], [4.222, 6.594, 6.798], [0.647, 4.502, 11.83], [7.901, 3.396, 11.017], [10.227, 4.294, 7.454], [6.672, 10.283, 8.832], [5.612, 7.281, 12.963], [8.603, 1.154, 19.488], [5.058, 1.201, 6.452], [8.019, 0.672, 11.336], [3.952, 9.093, 6.054], [10.282, 0.118, 10.008], [4.401, 7.62, 5.517], [2.312, 8.982, 6.095], [0.42, 6.954, 7.232], [4.457, 9.516, 16.207], [8.428, 6.353, 7.73], [4.028, 3.056, 9.832], [5.656, 6.439, 7.541], [0.348, 5.293, 14.342], [4.059, 3.789, 8.393], [8.517, 9.139, 15.641], [3.073, 1.805, 9.987], [7.087, 3.212, 9.586], [4.502, 2.638, 6.001], [7.608, 0.792, 7.933], [0.862, 3.185, 7.929], [8.03, 2.126, 8.804], [7.85, 7.483, 11.158], [5.886, 1.458, 17.044], [1.028, 5.037, 10.304], [9.959, 5.845, 7.971], [2.048, 3.235, 6.829], [8.678, 8.727, 10.542], [10.395, 0.1, 8.366], [7.027, 6.835, 9.901], [1.39, 3.783, 9.356], [3.802, 5.15, 6.197], [4.328, 9.708, 10.028], [6.678, 2.326, 13.042], [8.996, 0.065, 7.504], [10.044, 9.925, 12.531], [-0.329, 0.794, 19.386], [0.916, 9.347, 8.105], [2.482, 1.77, 14.269], [5.647, 2.643, 10.06], [6.711, 8.131, 12.165], [6.688, 1.162, 6.617], [2.166, 6.183, 10.475], [2.917, 7.122, 7.713], [9.244, 2.341, 12.984], [5.337, 5.299, 20.664], [5.612, 4.252, 17.725], [0.328, 8.686, 22.904], [5.986, 0.821, 27.552], [4.309, 2.885, 17.032], [3.623, 1.324, 13.194], [7.916, 6.597, 25.912], [2.302, 9.812, 21.593], [5.917, 2.06, 22.48], [9.18, 4.557, 25.171], [0.511, 4.217, 22.902], [7.387, 6.149, 20.12], [9.7, 0.999, 14.504], [0.285, 4.02, 19.306], [0.509, 10.457, 21.912], [4.998, 6.252, 22.654], [-0.56, 2.91, 24.137], [4.514, 6.397, 26.422], [6.096, 7.151, 18.877], [4.835, 2.754, 24.511], [2.561, 3.993, 17.711], [2.827, 9.988, 26.38], [7.611, 8.731, 22.028], [9.558, 6.533, 24.667], [6.853, 8.175, 25.206], [4.812, 4.216, 22.981], [6.517, 10.183, 21.073], [3.607, 8.88, 18.725], [5.899, 5.398, 27.396], [7.522, 9.084, 16.901], [-0.381, 8.098, 25.676], [4.746, 10.44, 26.362], [2.166, 7.788, 22.242], [2.849, 8.498, 24.094], [6.66, 3.264, 25.462], [8.284, 8.159, 20.241], [5.47, 6.634, 24.611], [4.132, 7.77, 21.597], [1.238, 3.06, 25.297], [0.538, 1.17, 23.47], [1.991, 1.132, 25.124], [5.312, 8.468, 26.532], [8.853, 6.235, 18.532], [-0.32, 7.518, 19.606], [2.879, 5.94, 22.858], [5.632, 0.853, 24.745], [3.872, 4.684, 25.399], [8.85, 2.762, 22.372], [2.76, 7.129, 26.924], [2.138, 4.702, 24.263], [8.496, 8.049, 23.796], [7.484, 1.516, 21.342], [7.795, 9.854, 25.823], [9.139, 1.389, 25.267], [4.912, 3.127, 15.159], [8.151, 2.984, 27.501], [0.767, 7.384, 17.899], [1.087, 6.223, 24.89], [3.707, 1.875, 25.948], [9.84, 4.167, 21.068], [6.906, 6.764, 22.019], [7.428, 1.513, 26.383], [3.226, 1.738, 23.536], [9.471, 9.903, 24.587], [7.553, 4.64, 26.597], [8.796, 10.427, 22.477], [7.974, 4.12, 20.219], [6.142, 8.914, 23.47], [1.71, 8.256, 25.68], [0.705, 10.187, 25.428], [4.99, 3.392, 21.085], [1.954, 2.682, 19.121], [4.776, 3.962, 12.982], [1.158, 0.906, 14.013], [9.497, 6.082, 21.129], [-0.018, 9.729, 19.798], [3.641, 6.58, 19.026], [2.151, 3.37, 13.869], [2.369, 8.344, 15.194], [6.775, 6.53, 16.617], [2.032, 9.924, 17.262], [5.607, 0.656, 14.726], [6.22, 5.964, 13.7], [7.695, 2.936, 17.793], [0.513, 1.293, 18.115], [4.471, 10.323, 22.546], [0.395, 8.004, 13.799], [4.879, 8.235, 14.066], [1.435, 7.096, 20.515], [8.376, 4.815, 16.087], [8.809, 6.572, 12.073], [9.324, 2.238, 15.864], [5.741, 9.906, 18.564], [2.477, 10.545, 11.202], [0.15, 5.22, 17.057], [8.66, 7.633, 15.029], [3.118, 3.228, 20.615], [6.132, 2.147, 19.936], [0.454, 1.626, 20.598], [8.499, 4.776, 13.681], [3.361, 1.466, 18.389], [7.963, 10.307, 14.587]]}, "run_times": ["melt and quench of 2 cells with the learned potential PET-MAD, 64 runs (174 atoms): 2,699 to 5,147 s each on 4 vCPUs (AMD EPYC, Intel Xeon).", "r²SCAN relaxation, 128 runs (174 atoms): 419 to 4,135 s each on 16 vCPUs (AMD EPYC, Intel Xeon).", "a step, with no result as it stopped with an error, 8 runs: 7 to 9 s each on 16 vCPUs (AMD EPYC, Intel Xeon)."]}